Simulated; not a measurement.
{"formula": "YCu6O8", "space_group": "Fm-3m", "property": "dilute substitutional solute", "of": {"solute": "Mo"}, "method": {"name": "r²SCAN supercell, relaxed in a fixed cell and corrected for its strain", "program": "dft", "known_error": "In pure non-magnetic metals, plain r²SCAN missed 22 measured heats of solution by 0.13 eV on average and up to 0.5, 32 changes of volume by 0.6 Å³ and up to 3.8, with transition metals' the worst, and 18 bindings with a vacancy by 0.07 eV and up to 0.2, and all three heats at saturation were 0.3 to 0.7 eV too high; no compound was checked; no magnet was checked in this functional."}, "notes": ["One atom of Mo took the place of one of Y or Cu or O in a ferrimagnetic supercell of 90 atoms that repeats every 11.3 Å, and the atoms were relaxed in the fixed cell. Each of five unlike sites was calculated.", "The remaining notes are on the crystal's structure and ground state.", "Without a U, r²SCAN can turn an insulating oxide or halide with moments into a metal.", "r²SCAN can give a metal moments that are too large, or that the real one lacks, and can choose the wrong order."], "caution": "Some of these results are doubtful; see the notes after them.", "structure": {"cell": {"a": 9.224}, "sites": [["Y", "4a", 0, 0, 0], ["Cu", "24d", 0, 0.25, 0.25], ["O", "32f", 0.1444, 0.1444, 0.1444]], "relaxed_in": "r²SCAN", "starting_structure": "a calculated one, made by putting other elements into a structure from the Materials Project or the Crystallography Open Database and relaxing it with the learned potential PET-OMat"}, "values": {"replaces": "Y", "heat_of_solution_from_its_element_eV": -4.26, "chemical_potential_of_the_replaced_atom_for_that_heat_from_its_element_eV": -8.09, "heat_of_solution_at_saturation_eV": 1.85, "change_of_volume_Å3_per_solute_atom": -8.2, "solute_moment_μB": 1.3}, "ground_state": {"method": "r²SCAN", "program": "dft", "energy_above_hull_meV_per_atom": 57, "magnetic_order": "ferrimagnetic"}, "notes_on_the_results": {"notes": ["Its heat of solution on Y is −4.26 eV, counted from bcc Mo (space group Im-3m), so dissolving it gives off heat. By these energies the host lies above a mixture of other phases, and so can't grow in equilibrium. The conditions that those would set stand in for its growth, and of them the one that favours the solute most is taken, with a chemical potential, counted from the element at 0 K, of −8.09 eV for Y, in equilibrium with O₂ gas at 1000 K and 1 bar, solid CuO from the Materials Project and solid YCu₂O₄ from the Materials Project. The heat would be −2.10 eV on Cu, −1.98 eV on Cu, 0.20 eV on O and 0.21 eV on O, in the growth that favours each. So those differences needn't be site preferences. The Mo prefers the site of Y to that of Cu by 2.16 eV where the host is grown poorest in Y or Cu, and the site of Y to that of Cu by 2.04 eV where it is poorest in O. At saturation the heat on Y is 1.85 eV, with chemical potentials, counted from the elements at 0 K, of −6.11 eV for Mo and −8.09 eV for Y, in equilibrium with solid CuO from the Materials Project, solid YCu₂O₄ from the Materials Project and solid Y₂MoO₆ from the Materials Project. The higher the heat at saturation, the less dissolves. The host lies 57 meV per atom above its competing phases of other formulas, and is taken as level with them for the chemical potentials, which is a convention: setting them by the host and some of those phases could move a heat by many times that much.", "With the Mo on Y, relaxing moves the nearest atoms: 8 O by 0.14 Å inwards. The Mo stays on the site, and as nearest neighbours has 8 O at 2.17 Å. By the cell's stress and the host's bulk modulus, each atom of Mo would shrink the crystal by 8.2 Å³, or 62% of a mean atom's volume. For the fixed cell's strain, 0.02 eV has been taken off its energy there. For a large misfit, larger cells changed the heats by up to 0.2 eV in our three tests, and may change them by more. The Mo has a moment of 1.28 μB, along the host's. It changes the crystal's net moment by +1.50 μB.", "On Cu the Mo would change the volume by +9.5 Å³, has next to no moment, and has 4 O at 1.89 Å. On Cu it would change the volume by +10.1 Å³, has a moment of 0.86 μB along the host's, and has 4 O at 1.90 to 1.95 Å. On O it would change the volume by +29.3 Å³, ends 1.26 Å off the site, has a moment of 0.45 μB against the host's, and has 4 O at 1.81 to 2.06 Å.", "With the Mo on O, a check fails. It changes the moments of atoms over 5.0 Å away by up to 0.3 μB, so the supercell has left the crystal's magnetic state. That bears only on a much dearer site's figure.", "No site between the atoms was calculated. Each cell was relaxed again after the Mo had been pushed 0.3 Å off its place, so that no symmetry could hold it. That lowered the cell's energy by 0.04 eV for the lone Mo on Cu, and the results above are for that form. A lower form may still have been missed. Zero-point motion and the entropy of vibrations are left out.", "Only the neutral solute was calculated. The host's bands only touch or overlap slightly, so the real crystal may have a gap, and a charged solute may then cost less.", "The remaining notes are on the crystal's structure and ground state.", "In its magnetic order, a distortion strains the crystal by up to 0.5% and shifts atoms by up to 0.02 Å, which is averaged out in the structure that is given."]}, "run_times": {"this_property": ["Choice of a supercell: 2 s on 16 vCPUs (AMD EPYC).", "r²SCAN single point, 18 runs (spin-polarised): from 41 s (15 atoms, 750 k-points) to 15 min (90 atoms, 5×5×5 k-mesh) on 16 vCPUs, summing to 76 min.", "r²SCAN single point, 3 runs (90 atoms, 5×5×5 k-mesh, spin-polarised): 13 to 24 min each on 32 vCPUs (Intel Xeon), summing to 52 min.", "r²SCAN relaxation in a fixed cell, 17 runs (90 atoms, 18 k-points, spin-polarised): from 2.4 min (4 steps) to 18 min (21 steps) on 16 vCPUs, summing to 2.0 h.", "Together these used 80 vCPU-hours.", "Its runs, timed or not, include those on the perfect crystal, but not any shared ones behind its elements' energies and its competing phases."]}}